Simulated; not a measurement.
{"material": "amorphous Ta₀.₈Sc₀.₂O₂.₃ on GaN", "family": "amorphous insulators on GaN and silicon carbide", "design": {"channel": "GaN", "host": "Ta", "guest": "Sc", "share": 0.2, "nitrogen": 0}, "what": "one cell of amorphous Ta₀.₈Sc₀.₂O₂.₃", "formula": "Sc6Ta24O69", "method": "Quenched from the melt with the learned potential PET-MAD, which also gave the vibrations, and relaxed with its cell in r²SCAN (our DFT code). The gap with vibrations is from one snapshot, so its difference from the gap at rest is noisy. A gap is at Γ. It passes over one filled level for every 20 anions, and up to as many empty ones that are spread over fewer than ten atoms. The optical permittivity is from r²SCAN in VASP.", "check_against_measurements": {"summary": "Barriers for holes were compared with 18 photoemission values from three groups, mostly of simple oxides on GaN. A change of insulator within one group's values was 0.63 eV off, against 1.03 eV for predicting no change, but among the metal oxides alone it was hardly better than predicting no change. Barriers for electrons failed the same check (1.6 eV off, no better than no change), and oxynitrides, the interface's own dipole and the other properties are unchecked.", "properties": {"barrier for holes": {"bar": "missed, with an error in a change of 0.63 eV, where 0.5 was allowed and predicting no change gives 1.03", "least_change_taken_as_resolved": "0.65 eV"}}, "failed": {"barrier for electrons": "an error in a change of 1.63 eV, against a bar of 0.50 and 1.60 for predicting no change"}}, "known_limit": "Against 12 measured cases on GaN and SiC, ten of this method's conduction edges were within about 0.8 eV, as often high as low. MgO's was about 3 eV too low, and that of an oxide of Al and Ti 1.5 eV too high. So a change in the barrier for electrons between insulators was no better than predicting none.", "caveats": ["By our own rule, a cell is partly crystallised if its cations' strongest Bragg peak is over half a perfect crystal's. Glassy ones have 0.15 to 0.4 of it, and some lie between.", "The hybrid's gaps of these glasses can miss those of real films by about 2 eV either way. Silica's is 9.9 eV against a measured 8.9 (Afanas'ev and Stesmans, 2000), and MgO's barriers on GaN are 2.3 eV for holes and 0.1 for electrons, against a measured 1.2 and 2.8 (Supardan and colleagues, 2019)."], "quench_ps": 13.8, "partly_crystallised": false, "density_g_cm3": 5.836, "optical_permittivity_zz": 3.626, "gap_ev": {"r2scan": 4.087, "hse06": 5.134, "dielectric_dependent_pbe0": 6.138, "dielectric_dependent_pbe0_with_vibrations": 5.788}, "cations": {"Sc": {"anions_around": 5.5, "median_bond_angstrom": 2.077}, "Ta": {"anions_around": 5.5, "median_bond_angstrom": 1.951}}, "largest_force_left_ev_angstrom": 0.045, "structure_from_learned_potential": {"lattice_angstrom": [[11.745, 0.0, 0.0], [0.0, 11.745, 0.0], [0.0, 0.0, 11.745]], "sites_fractional": [["O", 0.7322, 0.4563, 0.8577], ["Ta", 0.3884, 0.7403, 0.8645], ["Ta", 0.3893, 0.3828, 0.1855], ["O", 0.469, 0.2377, 0.1894], ["O", 0.956, 0.3113, 0.3569], ["O", 0.4092, 0.8915, 0.8459], ["O", 0.1098, 0.667, 0.4798], ["Sc", 0.2759, 0.1723, 0.0191], ["O", 0.5549, 0.4156, 0.3432], ["O", 0.5078, 0.1974, 0.7658], ["Ta", 0.1533, 0.0748, 0.565], ["O", 0.4989, 0.6804, 0.9527], ["O", 0.8895, 0.5856, 0.344], ["O", 0.2991, 0.3417, 0.0677], ["O", 0.9144, 0.063, 0.8622], ["Ta", 0.2305, 0.5945, 0.367], ["O", 0.0247, 0.5937, 0.7823], ["O", 0.763, 0.253, 0.8756], ["Ta", 0.1065, 0.7358, 0.8428], ["O", 0.778, 0.3877, 0.2784], ["O", 0.7505, 0.6568, 0.9344], ["Ta", 0.0164, 0.6418, 0.6173], ["O", 0.5682, 0.2906, 0.9752], ["O", 0.8405, 0.7427, 0.1657], ["Ta", 0.6087, 0.3221, 0.8189], ["O", 0.9674, 0.7054, 0.9417], ["O", 0.5048, 0.4968, 0.5651], ["O", 0.7114, 0.0949, 0.7181], ["Ta", 0.5722, 0.1458, 0.0562], ["O", 0.7222, 0.8859, 0.3097], ["Ta", 0.8125, 0.3478, 0.9925], ["O", 0.2663, 0.0786, 0.1693], ["O", 0.3013, 0.2973, 0.3171], ["O", 0.1089, 0.2047, 0.2401], ["O", 0.9342, 0.0931, 0.2133], ["O", 0.1465, 0.7298, 0.6904], ["O", 0.6788, 0.6243, 0.2702], ["Ta", 0.3783, 0.9499, 0.5117], ["O", 0.7279, 0.2276, 0.1122], ["O", 0.1341, 0.2282, 0.4973], ["O", 0.2426, 0.7084, 0.9271], ["Ta", 0.8485, 0.2289, 0.2281], ["Sc", 0.3954, 0.0627, 0.8028], ["O", 0.9718, 0.4937, 0.5483], ["O", 0.5764, 0.0496, 0.1921], ["Ta", 0.141, 0.3, 0.3588], ["Ta", 0.0885, 0.0515, 0.1682], ["O", 0.5278, 0.2354, 0.4923], ["Ta", 0.5912, 0.3836, 0.5034], ["O", 0.3467, 0.6174, 0.4702], ["O", 0.3737, 0.6679, 0.7217], ["Ta", 0.1066, 0.8328, 0.3953], ["O", 0.1283, 0.462, 0.3703], ["O", 0.2751, 0.9999, 0.6439], ["Ta", 0.8885, 0.4504, 0.4196], ["O", 0.8325, 0.6038, 0.7008], ["O", 0.9293, 0.4467, 0.9358], ["O", 0.9489, 0.8043, 0.3642], ["O", 0.7396, 0.147, 0.3216], ["O", 0.7923, 0.9053, 0.9839], ["Ta", 0.5965, 0.1367, 0.6177], ["Ta", 0.4656, 0.661, 0.5915], ["O", 0.1857, 0.7235, 0.2877], ["Ta", 0.6532, 0.4795, 0.2257], ["O", 0.108, 0.1117, 0.0193], ["Sc", 0.7577, 0.7498, 0.6451], ["O", 0.6484, 0.309, 0.6495], ["Ta", 0.7717, 0.0074, 0.8451], ["Sc", 0.084, 0.0603, 0.8512], ["O", 0.7235, 0.4649, 0.0742], ["Sc", 0.6108, 0.548, 0.9534], ["Ta", 0.8591, 0.5731, 0.8558], ["Ta", 0.644, 0.018, 0.3396], ["O", 0.0889, 0.8889, 0.8529], ["O", 0.932, 0.7667, 0.6007], ["O", 0.6629, 0.0447, 0.5012], ["O", 0.2601, 0.8538, 0.4649], ["Ta", 0.9013, 0.8169, 0.0452], ["O", 0.4671, 0.8102, 0.5315], ["O", 0.2519, 0.124, 0.8549], ["Ta", 0.8037, 0.7377, 0.3349], ["O", 0.0161, 0.9135, 0.0937], ["O", 0.7455, 0.4349, 0.49], ["O", 0.0667, 0.96, 0.5018], ["O", 0.477, 0.9995, 0.3814], ["Sc", 0.3735, 0.1241, 0.2926], ["O", 0.0753, 0.1165, 0.6912], ["O", 0.5248, 0.4534, 0.8312], ["O", 0.3156, 0.5154, 0.2541], ["O", 0.9248, 0.2987, 0.1004], ["O", 0.2894, 0.0796, 0.4421], ["O", 0.7685, 0.8765, 0.7571], ["O", 0.4318, 0.1048, 0.9854], ["O", 0.738, 0.7297, 0.4753], ["O", 0.515, 0.4766, 0.1274], ["O", 0.5998, 0.6822, 0.6666], ["O", 0.4782, 0.027, 0.6345], ["O", 0.1287, 0.9435, 0.2836], ["O", 0.6493, 0.061, 0.9483]]}, "structure_after_r2scan": {"lattice_angstrom": [[11.898, -0.284, -0.144], [-0.284, 11.49, -0.271], [-0.144, -0.271, 11.913]], "sites_fractional": [["O", 0.7293, 0.4619, 0.876], ["Ta", 0.3948, 0.7374, 0.8686], ["Ta", 0.3856, 0.3786, 0.1891], ["O", 0.4586, 0.2295, 0.1879], ["O", 0.9561, 0.31, 0.3509], ["O", 0.4149, 0.888, 0.8367], ["O", 0.1143, 0.6751, 0.4721], ["Sc", 0.2796, 0.1621, 0.0187], ["O", 0.5603, 0.4108, 0.3515], ["O", 0.5051, 0.1984, 0.7661], ["Ta", 0.1623, 0.0809, 0.5623], ["O", 0.5087, 0.6895, 0.9577], ["O", 0.8811, 0.5863, 0.3534], ["O", 0.2966, 0.3381, 0.0683], ["O", 0.9167, 0.0781, 0.8613], ["Ta", 0.2329, 0.5978, 0.3595], ["O", 0.0181, 0.595, 0.7726], ["O", 0.7554, 0.2533, 0.8804], ["Ta", 0.1115, 0.7367, 0.8448], ["O", 0.7765, 0.3828, 0.2804], ["O", 0.7728, 0.6709, 0.9546], ["Ta", 0.0376, 0.6417, 0.608], ["O", 0.5682, 0.287, 0.9795], ["O", 0.8331, 0.7553, 0.1732], ["Ta", 0.6045, 0.3264, 0.8293], ["O", 0.9762, 0.7057, 0.9393], ["O", 0.5039, 0.4985, 0.5663], ["O", 0.7083, 0.0904, 0.7206], ["Ta", 0.5698, 0.1376, 0.0536], ["O", 0.711, 0.8834, 0.3169], ["Ta", 0.8099, 0.3545, 0.9986], ["O", 0.2577, 0.0683, 0.1616], ["O", 0.2961, 0.2976, 0.3139], ["O", 0.1029, 0.1907, 0.2439], ["O", 0.9262, 0.0873, 0.183], ["O", 0.164, 0.7194, 0.6966], ["O", 0.6752, 0.6245, 0.2768], ["Ta", 0.3819, 0.9535, 0.505], ["O", 0.727, 0.2256, 0.1094], ["O", 0.1375, 0.2339, 0.4946], ["O", 0.2477, 0.7143, 0.9269], ["Ta", 0.8512, 0.2238, 0.2201], ["Sc", 0.3934, 0.0582, 0.7961], ["O", 0.9766, 0.4899, 0.5469], ["O", 0.5814, 0.0452, 0.1859], ["Ta", 0.137, 0.2976, 0.357], ["Ta", 0.0788, 0.0396, 0.1499], ["O", 0.5239, 0.2341, 0.4979], ["Ta", 0.5915, 0.3836, 0.5104], ["O", 0.3408, 0.6134, 0.4743], ["O", 0.3817, 0.6537, 0.7289], ["Ta", 0.107, 0.8343, 0.3818], ["O", 0.1311, 0.4644, 0.363], ["O", 0.2814, 0.0048, 0.6369], ["Ta", 0.8838, 0.4469, 0.4187], ["O", 0.8042, 0.5995, 0.7199], ["O", 0.9281, 0.4463, 0.932], ["O", 0.947, 0.8062, 0.3693], ["O", 0.7484, 0.1433, 0.3173], ["O", 0.7951, 0.9208, 0.9902], ["Ta", 0.6003, 0.1397, 0.6217], ["Ta", 0.4614, 0.662, 0.595], ["O", 0.1782, 0.7197, 0.2778], ["Ta", 0.6526, 0.4726, 0.2333], ["O", 0.1087, 0.1122, 0.0127], ["Sc", 0.7633, 0.7471, 0.6493], ["O", 0.6461, 0.3163, 0.6601], ["Ta", 0.774, 0.0152, 0.8502], ["Sc", 0.0842, 0.0663, 0.843], ["O", 0.725, 0.4703, 0.0849], ["Sc", 0.6173, 0.5596, 0.9679], ["Ta", 0.8679, 0.5765, 0.8577], ["Ta", 0.6401, 0.0201, 0.3362], ["O", 0.0931, 0.8911, 0.8411], ["O", 0.9379, 0.7506, 0.61], ["O", 0.6615, 0.0584, 0.4962], ["O", 0.2622, 0.857, 0.4466], ["Ta", 0.8771, 0.8034, 0.0378], ["O", 0.4558, 0.8118, 0.5342], ["O", 0.2544, 0.1177, 0.8538], ["Ta", 0.7998, 0.7419, 0.3408], ["O", 0.0127, 0.8978, 0.077], ["O", 0.749, 0.4253, 0.4949], ["O", 0.0756, 0.9575, 0.5002], ["O", 0.4729, 0.0014, 0.3739], ["Sc", 0.361, 0.1209, 0.2907], ["O", 0.087, 0.1236, 0.6871], ["O", 0.5248, 0.4591, 0.8496], ["O", 0.3212, 0.5204, 0.2521], ["O", 0.9226, 0.3136, 0.1051], ["O", 0.2929, 0.0872, 0.4435], ["O", 0.7778, 0.8779, 0.7653], ["O", 0.4297, 0.0927, 0.9823], ["O", 0.7436, 0.7385, 0.4814], ["O", 0.5165, 0.4691, 0.1366], ["O", 0.5985, 0.6987, 0.6605], ["O", 0.4834, 0.0241, 0.6319], ["O", 0.116, 0.9462, 0.2765], ["O", 0.642, 0.055, 0.9429]]}, "run_times": ["r²SCAN and HSE06 on the channel's crystal in our DFT code (4 atoms): 11 s on 16 vCPUs (Intel Xeon).", "melt, quench and vibrations of the glass with PET-MAD, 6 runs (99 atoms): 1,970 to 3,091 s each on 4 vCPUs (AMD EPYC).", "r²SCAN relaxation of the glass in our DFT code, 6 runs (99 atoms): 125 to 1,124 s each on 16 vCPUs (AMD EPYC, Intel Xeon).", "levels of the glass in our DFT code, once with HSE06 and twice with dielectric-dependent PBE0, 6 runs (99 atoms): 198 to 1,037 s each on 16 vCPUs (AMD EPYC, Intel Xeon).", "melt and quench of the insulator on the channel with PET-MAD, 10 runs (276 atoms): 581 to 1,950 s each on 16 vCPUs (AMD EPYC, Intel Xeon).", "r²SCAN relaxation of the stack in our DFT code, 10 runs (366 atoms): 359 to 1,039 s each on 16 vCPUs (AMD EPYC, Intel Xeon)."]}